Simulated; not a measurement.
{"formula": "Ca3SbBO3", "space_group": "P6_3/mmc", "property": "point defect", "of": {"defect": "interstitial H"}, "method": {"name": "r²SCAN supercell at one k-point, searched from several starting structures in PBEsol, corrected for its size, and set against HSE06's band edges", "program": "VASP 6.6.1, with our DFT code for the band edges and the permittivity, and pydefect 0.10.1 for the correction", "known_error": "Hydrogen's levels were 0.07 eV from measured ones on average in eight semiconductors, and localised holes were up to 0.8 eV too deep; formation energies were 0.5 eV off for Schottky and Frenkel pairs, nearly all in halides, and a like calculation of neutral oxygen vacancies was 0.8 eV off."}, "notes": ["Charges from +1 to −1 were calculated, in a supercell of 64 atoms whose images lie 10.3 Å apart. There, at one mean-value k-point, away from Γ, VASP relaxed eleven defect structures with PBEsol, and then, with r²SCAN, the best at each charge that the defect held. A relaxation stops, often at its first step in the second functional, once it is predicted to gain under 4 meV more in the first or 8 meV in the second, and that gain is counted. One that runs out of steps may have up to 50 meV left. The size correction (after Kumagai and Oba) uses a static permittivity of 10.0 to 13.8 by axis.", "H₂ is taken as no richer than at 1000 K and 1 bar, and all else is at 0 K. Steam and hydrogen's other gaseous compounds are counted only as solids at 0 K, so in a crystal that hydrogen reduces easily the true formation energy is higher.", "The remaining notes are on the crystal's structure and ground state.", "The gap in r²SCAN is typically 20 to 30% too narrow, by our tests.", "With spin–orbit coupling a gap in r²SCAN is usually too narrow, so it needn't be nearer the real one than the gap without."], "caution": "Some of these results are doubtful; see the notes after them.", "structure": {"cell": {"a": 5.132, "c": 12.781}, "sites": [["Ca", "2b", 0, 0, 0.25], ["Ca", "4f", "1/3", "2/3", 0.6135], ["Sb", "2a", 0, 0, 0], ["B", "2c", "1/3", "2/3", 0.25], ["O", "6h", 0.4879, 0.9758, 0.25]], "relaxed_in": "r²SCAN", "starting_structure": "a calculated one, made by putting other elements into a structure from the Materials Project or the Crystallography Open Database and relaxing it with the learned potential PET-OMat"}, "values": {"host_band_gap_eV": 2.89, "stable_charges": [1, 0, -1], "transition_levels": [{"charges": "+1/0", "above_valence_band_eV": 1.07, "below_conduction_band_eV": 1.82}, {"charges": "0/-1", "above_valence_band_eV": 1.23, "below_conduction_band_eV": 1.66, "kind": "hole localised at the defect"}], "formation_energy_with_fermi_level_at_valence_band_top_eV": {"+1": 0.6, "0": 1.68, "-1": 2.91}, "formation_energy_with_fermi_level_in_mid_gap_eV": 1.47, "growth_for_these_energies": {"favours_the_defect": "most", "chemical_potentials_from_elements_at_0_K_eV": {"H": -0.71}, "in_equilibrium_with": ["H₂ gas at 1000 K and 1 bar"]}, "unpaired_electrons": {"+1": 0, "0": 1, "-1": 0}}, "ground_state": {"method": "r²SCAN", "program": "our DFT code", "energy_above_hull_meV_per_atom": 0, "magnetic_order": "none"}, "notes_on_the_results": {"notes": ["Aligned by the mean electrostatic potential, HSE06's valence-band top lies 0.21 eV below r²SCAN's, and its conduction-band bottom 0.16 eV above r²SCAN's, whose gap is 2.53 eV with the supercell's settings. These values leave out spin–orbit coupling, which narrows the ground state's gap by 0.16 eV. Unless it is said below, a deep level stays put while those edges move, so its depth changes by that edge's shift.", "At the level (0/−1) the hole is localised on and around one Sb (one with 8 Ca neighbours). Its energy is taken from the orbital that it empties, in the distorted cell with that orbital filled, since r²SCAN would spread it out, and moves with the valence-band top from r²SCAN to HSE06. In our tests holes that spread this far over their neighbours came out 0.2 to 0.3 eV too deep in a cell of the usual size.", "At a charge of +1, it has 1 Sb at 1.77 Å. At a charge of −1, it has 1 B at 1.32 Å. At a charge of 0 the defect has the localised hole. 33% of its orbital is on one Sb, with 20% on one H and 8% on one Ca nearby. The Sb's 8 bonds to Ca, of 3.16 to 3.32 Å, change by between −0.01 and +0.07 Å. A bond breaks between one B and one H, which part from 1.32 to 2.72 Å.", "The following capture's numbers are only for information, and aren't settled, since the carrier is loosely trapped, and in GaN such a one's emission came out 0.8 eV too low. At a charge of 0 the defect can capture an electron from the conduction-band bottom, which frees 1.66 eV. The atoms then move, by 2.7 amu^½ Å in mass-weighted distance, and give 1.22 eV to phonons, so the emission peaks at 0.44 eV. Of that relaxation, 0.23 eV is the correction for the cell's size, mostly for the ions' polarisation beyond it. The motion and its forces are only those within the cell. By the forces that set off that motion, the phonons' mean energy is 64 meV, and so the Huang–Rhys factor is 19. That makes the band 0.66 eV wide at half its height in the cold, and 0.72 eV at 300 K. The two states' parabolas cross 0.04 eV up, which is the classical barrier to capture without light. Any error in HSE06's gap passes into these energies.", "By this method a hole also traps itself in the perfect crystal, by perhaps 0.22 eV, so no more than the rest of its depth binds it to the defect.", "The charge 0 is stable by only 0.08 eV, which is within this method's error, so it may not be stable at all. Only its likeliest places were calculated, so a lower one may have been missed. Only the nearest neighbours are listed, so longer bonds may be left out. HSE06 often makes so wide a gap too narrow, by a few tenths of an eV or, in the widest, by over 2 eV, so levels may lie further from one edge or both than is given, and one just inside the true gap may be missed. The edges' error also passes into the formation energies of charged states, and of those with a shallow or localised carrier."]}, "run_times": {"this_property": ["Our DFT code, r²SCAN single point (16 atoms, 50 k-points): 10 s on 4 vCPUs (Intel Xeon).", "Our DFT code, HSE06 single point with band energies (16 atoms, 50 k-points, bands at 1 k-point): 49 s on 16 vCPUs (Intel Xeon).", "Our DFT code, r²SCAN single point with band energies (16 atoms, 108 k-points, bands at 4 k-points): 16 s on 4 vCPUs (Intel Xeon).", "Our DFT code, r²SCAN DFPT Γ-point phonons, permittivity and Born charges with their ground state (16 atoms, 81 k-points, further k-points of its own for the field's response): 46 s on 16 vCPUs (AMD EPYC).", "pydefect, finite-size charge corrections, 18 runs: 2 to 4 s each on 4 vCPUs (Intel Xeon), summing to 46 s.", "Its runs, timed or not, include those on the perfect crystal, and any on an element, but not those behind its hull of competing phases."]}}